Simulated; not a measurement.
{"formula": "Sc2ZnGa3", "space_group": "Fmmm", "property": "plasma frequency and Fermi velocity", "method": {"name": "r²SCAN", "program": "The DFT code and BoltzTraP2 26.3.1", "known_error": "In our tests on 28 metals, its plasma frequencies missed the measured ones by 13% in the median and were mostly too high, most of all in the magnets Fe and FeSn, at 1.7 and 2.6 times the measured."}, "notes": ["BoltzTraP2 interpolated the bands from 1213 irreducible k-points. The sums over the Fermi surface are at 300 K, without spin–orbit coupling. The plasma frequency is Drude's, unscreened. All electrons are taken to have one mean free path λ, which isn't calculated. Correlations that make electrons heavier are left out."], "caution": "The crystal's structure or ground state is in some doubt; see the notes after the results.", "structure": {"cell": {"a": 6.606, "b": 8.536, "c": 14.782}, "sites": [["Sc", "8f", 0.25, 0.25, 0.25], ["Sc", "8g", 0.2497, 0, 0], ["Zn", "8i", 0, 0, 0.3333], ["Ga", "8i", 0, 0, 0.1679], ["Ga", "16m", 0, 0.2484, 0.416]], "relaxed_in": "r²SCAN", "starting_structure": "a calculated one from the Alexandria database"}, "values": {"plasma_frequency_eV": 4.36, "rms_fermi_velocity_1e5_m_per_s": 5.45, "resistivity_times_mean_free_path_1e-16_ohm_m2": 15.0, "lowest_plasma_frequency_eV": 4.26, "highest_plasma_frequency_eV": 4.45, "resistivity_times_mean_free_path_along_best_axis_1e-16_ohm_m2": 14.7, "resistivity_times_mean_free_path_along_worst_axis_1e-16_ohm_m2": 15.5}, "ground_state": {"method": "r²SCAN", "program": "dft", "energy_above_hull_meV_per_atom": 10, "magnetic_order": "none"}, "notes_on_the_results": {"notes": ["The plasma frequency is 4.45 eV along a, 4.38 along c and 4.26 along b, with a root mean square of 4.36. On their own k-mesh, these sums have 0.43 states per eV and atom at the Fermi level.", "The resistivity times λ is 14.7 × 10⁻¹⁶ Ω m² along a, 14.9 along b and 15.5 along c, with a harmonic mean of 15.0.", "The remaining notes are on the crystal's structure and ground state.", "Another structure of this formula, one built by analogy with a form of Lu₂CuGa₃, in space group P3m1, lies 9 meV per atom below the crystal."]}, "run_times": {"this_property": ["r²SCAN single point with band energies, 7 runs (12 atoms, 240 k-points): from 6 s (bands at 77 k-points) to 40 s (bands at 1,213 k-points) on 16 vCPUs (AMD EPYC), summing to 2.5 min.", "BoltzTraP2, band interpolation and Boltzmann transport, 4 runs (12 atoms, 6 bands): from 4 s (77 irreducible k-points) to 14 s (1,213 irreducible k-points) on 4 vCPUs (AMD EPYC), summing to 30 s.", "Together these used 43 vCPU-minutes."]}}